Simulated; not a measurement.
{"formula": "MgNi2O4", "space_group": "Cm", "property": "orbital make-up of the electronic states", "method": {"name": "r²SCAN+U (U = 2.4 eV on Ni), with Löwdin's projections of the states", "program": "our DFT code", "known_error": "In our tests on eleven compounds of Cr to Ni, VASP's U, which acts on other orbitals than our DFT code's, gave the d states 1 to 9 points more of the valence edge, in one made the lowest empty state another band's, and moved the d states' centre up by up to 0.4 eV and the anion's p down by up to 0.6 in the five where those were compared, while another choice of orbitals often changes a share by 10 to 60% of itself."}, "notes": ["Our DFT code projects the states on free atoms' orbitals, made orthogonal by Löwdin's method, and our own script averages over energy, so counts and shares are approximate.", "A shell's centre is the mean energy of the middle 80% of its filled states, over all its element's atoms, and its marks are the means around their 10% and 90% points. Its count includes its share of the bonds, so a formally empty shell has one too.", "What a shell has below the lowest energy that is counted, as in the 2s bands of N, O and F, is left out, so its count can be short.", "Energies are from the Fermi level, and states are counted down to −12 eV. A shell may have gaps between its marks, so its centre is a mean and needn't be a level. Weight in a distant band can pull a mark far out, and the centre too.", "The U lowers the filled states of the shell that it acts on and raises the empty ones, so these figures depend on its size.", "Densities of states are of both spins, and are converged to about 5%, except beside narrow peaks and in dips. Those at the Fermi level are averaged over about 0.1 eV, so beside a steep edge they take in its tail.", "The rest of the states lies in shells that aren't named, such as most elements' outer s, or in no orbital, as between the atoms. Most metals' empty p shells aren't projected on, so their neighbours' counts and shares take in part of that weight.", "The remaining notes are on the crystal's structure and ground state.", "r²SCAN+U can choose the wrong magnetic order, or give one to a crystal that really has none."], "caution": "The crystal's structure or ground state is in some doubt; see the notes after the results.", "values": {"filled_shells": {"Ni 3d": {"electrons_per_atom": 8.0, "centre_eV": -3.84, "lower_mark_eV": -6.2, "upper_mark_eV": -1.7}, "O 2p": {"electrons_per_atom": 5.1, "centre_eV": -3.65, "lower_mark_eV": -6.2, "upper_mark_eV": -1.4}}, "states_at_the_fermi_level_per_eV_per_atom": 0.1, "mean_states_per_eV_per_atom_in_ranges_from_the_fermi_level": {"−1.5 to 0 eV": 0.35, "−0.3 to 0 eV": 0.15, "0 to 0.3 eV": 0.11, "0 to 1.5 eV": 0.21}, "shares_at_the_fermi_level_percent": {"O 2p": 62, "Ni 3d": 35, "the rest": 3}, "states_at_the_fermi_level_per_eV_per_atom_of_its_element": {"Ni 3d": 0.12, "O 2p": 0.11}}, "structure": {"cell": {"a": 10.164, "b": 5.74, "c": 14.24, "beta": 91.39}, "sites": [["Mg", "2a", 0, 0, 0], ["Mg", "2a", -0.0015, 0, 0.76], ["Mg", "2a", 0.0151, 0, 0.3814], ["Mg", "2a", 0.343, 0, 0.332], ["Mg", "2a", 0.6755, 0, 0.0465], ["Mg", "2a", 0.6701, 0, 0.6686], ["Ni", "2a", 0.1779, 0, 0.5497], ["Ni", "2a", 0.3455, 0, 0.0948], ["Ni", "2a", 0.3331, 0, 0.715], ["Ni", "2a", 0.503, 0, 0.8812], ["Ni", "2a", 0.6808, 0, 0.4268], ["Ni", "2a", 0.8469, 0, 0.2154], ["Ni", "4b", 0.0945, 0.2491, 0.2146], ["Ni", "4b", 0.2493, 0.249, 0.8797], ["Ni", "4b", 0.4269, 0.2488, 0.5479], ["O", "2a", -0.0064, 0, 0.1377], ["O", "2a", 0.0032, 0, 0.6215], ["O", "2a", 0.1611, 0, 0.2866], ["O", "2a", 0.1806, 0, 0.8091], ["O", "2a", 0.3496, 0, 0.4733], ["O", "2a", 0.3573, 0, 0.959], ["O", "2a", 0.488, 0, 0.6231], ["O", "2a", 0.5276, 0, 0.1423], ["O", "2a", 0.6491, 0, 0.8038], ["O", "2a", 0.6991, 0, 0.2939], ["O", "2a", 0.8205, 0, 0.9487], ["O", "2a", 0.8617, 0, 0.4736], ["O", "4b", 0.0949, 0.2337, 0.4751], ["O", "4b", 0.0991, 0.2648, 0.955], ["O", "4b", 0.255, 0.271, 0.1444], ["O", "4b", 0.2644, 0.221, 0.6282], ["O", "4b", 0.3996, 0.2242, 0.8011], ["O", "4b", 0.4375, 0.2724, 0.2867]], "relaxed_in": "r²SCAN+U (U = 2.4 eV on Ni)", "starting_structure": "a calculated one from the Materials Project"}, "ground_state": {"method": "r²SCAN+U", "program": "our DFT code", "energy_above_hull_meV_per_atom": 55, "magnetic_order": "ferrimagnetic"}, "notes_on_the_results": {"notes": ["Within 1.5 eV of the Fermi level the density of states, per eV and atom and averaged over about 0.1 eV, is highest (0.86) at the lower end of that range. Within 1.5 eV of the Fermi level it is lowest (0.098) at +0.05 eV.", "The remaining notes are on the crystal's structure and ground state.", "Another structure of this formula, one from our own calculations in space group Imma, lies 51 meV per atom below the crystal.", "The electrons with a U may settle in several states, and this is the lowest that a search found in this cell.", "The crystal comes out as a metal with its U, which suits insulators: a U favours moments, and an order of charges or orbitals that would open a gap can be missed."]}, "run_times": {"this_property": ["Our DFT code, r²SCAN+U single point with density of states (42 atoms, 147 k-points, 845-point k-mesh for the density of states, spin-polarised): 15 min on 16 vCPUs (AMD EPYC)."]}}